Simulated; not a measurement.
{"formula": "LaCrSe3", "space_group": "Pnma", "property": "lattice thermal conductivity", "of": {"temperature_K": 300}, "method": {"name": "the phonons' Boltzmann equation with three-phonon, four-phonon and isotope scattering but none by spins, and wave-like tunnelling between branches, on forces from r²SCAN", "program": "The DFT code, phono3py 4.13 and FourPhonon 1.3, with our own scripts for the force constants", "known_error": "In our test of r²SCAN near 300 K on 44 crystals that are bonded in three dimensions, it lay typically 13% above single crystals' measured values and 50% above polycrystals', and one in ten was off by a factor of 2. None of those was a metal or a magnet, or held hydrogen."}, "notes": ["The crystal is taken as perfectly ordered, and any mixing of its elements on one kind of site, as in a solid solution, would usually lower the conductivity, and greatly if their masses differ widely.", "The conductivity is a mean over directions, for the perfect lattice as it is at 0 K, whether or not that survives to this temperature.", "The strongest bonds set the cubic forces' share, which says little of a loosely held atom.", "The carriers' medians are weighted by the heat that each mode carries, and that of the free path needn't be the product of the other two. These medians follow whichever modes still carry the heat, so more scattering can raise them.", "The carriers' speed along a direction is only its part that way, and the figures that name no direction are of the mean.", "Branches are counted from the lowest at each wavevector.", "The phonons' mesh has 273 wavevectors, and a listed mode's share of the heat is that of all its equivalent wavevectors together. The modes nearest Γ also stand for the longer waves that the mesh misses, so their shares, and those of the lowest frequencies, depend on the mesh.", "Tunnelling between branches is in the conductivity, and is left out of the shares of the heat and of the medians.", "An element's sites are numbered in the order in which the structure lists them.", "The heat capacity and the diffusivity too are the vibrations' alone.", "Wavevectors q are in the reciprocal axes of the conventional cell.", "The remaining notes are on the crystal's structure and ground state.", "r²SCAN can choose the wrong magnetic order, or give one to a crystal that really has none."], "caution": "Some of these results are doubtful; see the notes after them.", "structure": {"cell": {"a": 8.256, "b": 3.997, "c": 13.824}, "sites": [["La", "4c", 0.091, 0.25, 0.1717], ["Cr", "4c", 0.3394, 0.25, 0.9482], ["Se", "4c", 0.1931, 0.25, 0.788], ["Se", "4c", 0.3396, 0.25, 0.5054], ["Se", "4c", 0.487, 0.25, 0.1066]], "relaxed_in": "r²SCAN", "starting_structure": "a calculated one from the Materials Project"}, "values": {"conductivity_W_per_m_K": 3.1, "conductivity_by_axis_W_per_m_K": {"a": 2.3, "b": 4.8, "c": 2.2}, "isotopically_pure_conductivity_W_per_m_K": 3.2, "conductivity_in_100_nm_grains_W_per_m_K": 2.4, "conductivity_by_axis_within_one_100_nm_grain_W_per_m_K": {"a": 1.8, "b": 3.6, "c": 1.6}, "frequency_below_which_heat_is_carried_in_100_nm_grains_cm-1": {"50%": 68, "90%": 128}, "percent_of_heat_by_the_lowest_three_branches_in_100_nm_grains": 35, "lattice_thermal_diffusivity_mm2_per_s": 1.8, "isochoric_heat_capacity_MJ_per_m3_K": 1.73, "heat_carriers": {"median_free_path_nm": 19, "median_speed_km_per_s": 2.2, "median_lifetime_ps": 8.6, "percent_of_heat_capacity_that_carries_half_the_heat": 1.7}, "heat_carriers_along_the_best_direction": {"median_speed_km_per_s": 1.6, "median_lifetime_ps": 7.6, "percent_of_heat_capacity_that_carries_half_the_heat": 1.6}, "heat_carriers_along_the_worst_direction": {"median_speed_km_per_s": 1.9, "median_lifetime_ps": 12, "percent_of_heat_capacity_that_carries_half_the_heat": 0.37}, "frequency_below_which_heat_is_carried_cm-1": {"50%": 54, "90%": 121}, "percent_of_heat_by_frequency_cm-1": {"0 to 40": 30, "40 to 60": 23, "60 to 80": 14, "80 to 100": 12, "100 to 120": 11, "120 to 140": 6, "over 140": 5}, "percent_of_heat_by_branch": {"1": 15, "2": 16, "3": 13, "4": 8, "5": 9, "6": 2, "7 to 60": 37}, "modes_that_carry_the_most_heat": [{"branch": 3, "at": "q = (0, 1/13, 0)", "equivalent_wavevectors": 2, "frequency_cm-1": 31, "speed_km_per_s": 4.7, "lifetime_ps": 52, "percent_of_heat": 4.5}, {"branch": 5, "at": "q = (1/7, 1/13, 1/3)", "equivalent_wavevectors": 8, "frequency_cm-1": 53, "speed_km_per_s": 4.2, "lifetime_ps": 10, "percent_of_heat": 2.4}, {"branch": 5, "at": "q = (0, 1/13, 1/3)", "equivalent_wavevectors": 4, "frequency_cm-1": 47, "speed_km_per_s": 4.4, "lifetime_ps": 15, "percent_of_heat": 2.3}, {"branch": 3, "at": "q = (1/7, 1/13, 0)", "equivalent_wavevectors": 4, "frequency_cm-1": 41, "speed_km_per_s": 4.5, "lifetime_ps": 15, "percent_of_heat": 2.0}, {"branch": 4, "at": "q = (1/7, 0, 1/3)", "equivalent_wavevectors": 4, "frequency_cm-1": 43, "speed_km_per_s": 4.2, "lifetime_ps": 13, "percent_of_heat": 1.9}, {"branch": 2, "at": "q = (1/7, 1/13, 1/3)", "equivalent_wavevectors": 8, "frequency_cm-1": 32, "speed_km_per_s": 2.6, "lifetime_ps": 20, "percent_of_heat": 1.8}, {"branch": 2, "at": "q = (0, 1/13, 1/3)", "equivalent_wavevectors": 4, "frequency_cm-1": 28, "speed_km_per_s": 2.6, "lifetime_ps": 32, "percent_of_heat": 1.8}, {"branch": 3, "at": "q = (1/7, 0, 0)", "equivalent_wavevectors": 2, "frequency_cm-1": 23, "speed_km_per_s": 3.9, "lifetime_ps": 33, "percent_of_heat": 1.7}], "heat_capacity_weighted_anharmonic_linewidth_percent_of_frequency": 0.97, "cubic_forces_at_classical_thermal_displacements_percent_of_harmonic": 16, "four_phonon_percent_of_heat_carrying_phonons_scattering": 7, "tunnelling_percent_of_conductivity": 6}, "ground_state": {"method": "r²SCAN", "program": "dft", "energy_above_hull_meV_per_atom": 0, "magnetic_order": "antiferromagnetic"}, "notes_on_the_results": {"notes": ["The force constants were fitted to the forces in 36 randomly displaced supercells, without the long-range forces of Born charges, which couldn't be calculated.", "The forces are those of the antiferromagnetic state that was calculated, at 0 K. Its spins then have less symmetry than the crystal, so the fit averages the force constants over their domains, and misses the harmonic forces by 1.0%. Heat that the spins carry is left out, and so is their scattering of phonons. That scattering would lower the lattice's part, above all where the spins are disordered. In our test at 300 K, MnF₂, MnO and MnTe, and NiO and Fe₂O₃ with a U, came out at 0.7 to 1.4 times their measured conductivities, but Cr₂O₃ at 3.4 times.", "The conductivity would be 8% higher without four-phonon scattering, and 2% lower in the relaxation-time approximation.", "Our own correction for the longest sound waves, which phono3py's mesh samples poorly, gives 11% of the conductivity.", "The grains' walls are taken to scatter every phonon. The conductivity in grains includes 0.19 W/(m K) of tunnelling, which was calculated again with the walls' scattering added to the modes' widths. The values by axis within one grain include tunnelling.", "Tunnelling isn't calculated again for the mean values without four-phonon scattering and with one isotope of each element, but is held at 0.19 W/(m K).", "By the fitted force constants, the lowest optical mode at Γ is 52 cm⁻¹, moving the atoms mostly along a, with 75% of its kinetic energy on La and 25% on Se (24% on Se1); and the lowest mode of the waves that double the cell, at q = (0, 0, 1/2), is 29 cm⁻¹, moving the atoms mostly along a, with 52% of its kinetic energy on Se (18% on Se1 and 18% on Se2), 37% on La and 11% on Cr. Under 40 cm⁻¹ the fit can be off by tens of cm⁻¹, and can hide a weak instability. A mode can be low because its atoms are heavy, so these shares needn't show which atom is held most loosely.", "A separate calculation of its harmonic spectrum, by frozen waves, found no imaginary mode at its own wavevectors.", "The remaining notes are on the crystal's structure and ground state.", "Without a U, the gap in r²SCAN of a compound with moments on an open d shell can be several times too narrow."]}, "run_times": {"this_property": ["Drawing of randomly displaced supercells: 2 s on 4 vCPUs (Intel Xeon).", "r²SCAN single point, 2 runs (200 atoms, 2×2×2 k-mesh, spin-polarised): 6.4 to 11 min each on 32 vCPUs.", "r²SCAN single point, 2 runs (120 atoms, 2×2×2 k-mesh, spin-polarised): 3.9 to 4.3 min each on 16 vCPUs (AMD EPYC).", "r²SCAN single point, 16 runs (200 atoms, spin-polarised): from 5.5 min (2×2×2 k-mesh) to 12 min (12 k-points) on 32 vCPUs, summing to 2.2 h.", "r²SCAN single point, 20 runs (spin-polarised): from 3.7 min (120 atoms, 2×2×2 k-mesh) to 7.4 min (160 atoms, 6 k-points) on 16 vCPUs (AMD EPYC), summing to 1.9 h.", "PBEsol+U single point, 2 runs (40 atoms, spin-polarised): 18 s (18 k-points) and 81 s (96 k-points) on 16 vCPUs (AMD EPYC).", "PBEsol+U single point, 5 runs (40 atoms, 18 k-points, spin-polarised): 50 s to 3.6 min each on 4 vCPUs, summing to 9.0 min.", "PBEsol+U single point (40 atoms, 48 k-points, spin-polarised): 4 s on one H100 GPU.", "PBEsol+U search for the lowest filling of the orbitals (40 atoms, 4 k-points, spin-polarised, light settings): 81 s on 4 vCPUs (Intel Xeon Platinum 8259CL).", "PBEsol+U relaxation (40 atoms, 24 k-points, spin-polarised, 6 steps): 1.9 min on 16 vCPUs (Intel Xeon).", "PBEsol+U single point with band energies (40 atoms, 48 k-points, bands at 61 k-points, spin-polarised): 1.8 min on 16 vCPUs (AMD EPYC).", "PBEsol+U single point with band energies (40 atoms, 48 k-points, bands at 5 k-points, spin-polarised): 4 s on one H100 GPU.", "phono3py and FourPhonon, phonon Boltzmann transport with three-phonon scattering and randomly sampled four-phonon processes, after a fit of force constants to given forces (20 atoms, 273 three-phonon q-points): 4.9 min on 16 vCPUs (Intel Xeon).", "Together these used 115 vCPU-hours and 8 s of an H100."]}}